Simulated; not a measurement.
{"formula": "C22H42Cl4N4Pd", "space_group": "C2/m", "property": "band gap", "method": {"name": "HSE06, without phonons or spin–orbit coupling, but for the values that name the coupling", "program": "dft", "known_error": ""}, "notes": ["If this gap lies between the filled and the empty d levels of Pd, excitations within that shell can absorb light far below it.", "Coordinates of k are in the reciprocal axes of the conventional cell."], "structure": {"cell": {"a": 17.115, "b": 9.28, "c": 10.402, "beta": 126.04}, "sites": [["N", "4i", 0.212, 0, 0.7009], ["N", "4i", 0.3062, 0, 0.6257], ["H", "4i", 0.0767, 0, 0.4671], ["H", "4i", 0.1952, 0, 0.3718], ["H", "4i", 0.2319, 0, 0.0453], ["H", "4i", 0.366, 0, 0.8735], ["H", "4i", 0.4545, 0, 0.2104], ["H", "8j", 0.0112, 0.403, 0.1403], ["H", "8j", 0.0494, 0.3625, 0.4653], ["H", "8j", 0.0548, 0.1403, 0.6333], ["H", "8j", 0.0857, 0.1389, 0.829], ["H", "8j", 0.1084, 0.2689, 0.3963], ["H", "8j", 0.1595, 0.2317, 0.7878], ["H", "8j", 0.1773, 0.3599, 0.5824], ["H", "8j", 0.1956, 0.4038, -0.0037], ["Pd", "2a", 0, 0, 0], ["C", "4i", 0.1542, 0, 0.5371], ["C", "4i", 0.175, 0, 0.8001], ["C", "4i", 0.2129, 0, 0.4898], ["C", "4i", 0.2601, 0, 0.9745], ["C", "4i", 0.304, 0, 0.7517], ["C", "4i", 0.3932, 0, 0.6257], ["C", "4i", 0.4841, 0, 0.7957], ["C", "8j", 0.1115, 0.364, 0.4607], ["C", "8j", 0.1148, 0.1362, 0.7595], ["Cl", "8j", 0.1189, 0.1766, 0.1222]], "relaxed_in": "r²SCAN+rVV10", "starting_structure": "a measured one from the Crystallography Open Database"}, "values": {"band_gap_eV": 3.6, "gap_type": "direct", "valence_top_at": "zone-boundary point k = (0, 0, 0.5)", "conduction_bottom_at": "zone-boundary point k = (0, 0, 0.5)", "least_direct_gap_eV": 3.6, "band_gap_with_spin_orbit_eV": 3.52}, "ground_state": {"method": "r²SCAN+rVV10", "program": "dft", "energy_above_hull_meV_per_atom": 129, "band_gap_eV": 2.23, "magnetic_order": "none"}, "notes_on_the_results": {"notes": ["The conduction bands are as low at the zone-boundary point k = (1, 0, 0), to within 0.01 eV.", "The gap with spin–orbit coupling is HSE06's, less the 0.08 eV that the coupling takes from the gap in r²SCAN on this structure."]}, "run_times": {"this_property": ["HSE06 single point with band energies (73 atoms, 16 k-points, bands at 5 k-points): 39 s on 32 vCPUs (Intel Xeon).", "r²SCAN single point, 2 runs (73 atoms): 11 s (16 k-points) and 12 s (72 k-points) on 16 vCPUs.", "r²SCAN single point with band energies, 2 runs (73 atoms, 16 k-points): 21 s (bands at 59 k-points) and 41 s (bands at 74 k-points) on 16 vCPUs.", "r²SCAN+SOC single point with band energies (73 atoms, 16 k-points, with a search for the band edges over many further k-points): 71 s on 16 vCPUs (Intel Xeon).", "Together these used 62 vCPU-minutes.", "Of these, the runs added for a study of the band edges with spin–orbit coupling (methods run: r²SCAN, r²SCAN+SOC) used 42 vCPU-minutes.", "A calculation may also rest on runs that weren't added for it."]}}